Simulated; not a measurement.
{"formula": "LaNi2Cu2", "space_group": "I4/mmm", "property": "optical response and colour of a metal", "method": {"name": "r²SCAN", "program": "dft", "known_error": "In our tests on 21 metals, its reflectance near 633 nm missed the measured one by 4 percentage points in the median, but by 19 to 28 in copper, TiN and AuAl₂, and in an earlier test by 38 in VN."}, "notes": ["The spectrum is that of independent particles, without local fields or spin–orbit coupling. The free electrons' damping isn't calculated, but taken as 0.1 eV. The transitions between bands are smeared by 0.1 eV, and their lifetimes, which would smooth peaks and dips, are left out.", "A reflectance is a flat surface's at normal incidence, and the colour is that of its mirror reflection in daylight. They and ε are means over polarisations. The film is free-standing and has that mean ε, and the sunlight is AM1.5G. The sphere is far smaller than the wavelength, and a value for a range is a mean over photon energy. The dip is the lowest clear local minimum from 390 to 750 nm, and its place is only rough.", "r²SCAN puts the filled d bands of Cu too high, so any transitions from them begin too low, in a true metal by some tenths of an eV. r²SCAN misplaces the f levels of La, so the transitions from or to them are unreliable.", "The lowest plasmon is taken as the first energy at which ε₁ rises through zero with an ε₂ under 2, or under 5 if that zero is sharp. The strongest peak of energy loss can lie far higher. Over 8 eV ε₁ often grazes zero, so the plasmon can be many eV wide, and another zero could have counted. Its energy hasn't been tested against measurement."], "structure": {"cell": {"a": 3.876, "c": 10.557}, "sites": [["La", "2a", 0, 0, 0], ["Ni", "4e", 0, 0, 0.3893], ["Cu", "4d", 0, 0.5, 0.25]], "relaxed_in": "r²SCAN", "starting_structure": "a calculated one from the Open Quantum Materials Database"}, "values": {"unscreened_plasma_energy_of_free_electrons_eV": 4.08, "least_unscreened_plasma_energy_over_polarisations_eV": 3.65, "polarisation_of_plasmon_and_onset": "across c", "lowest_plasmon_eV": 11.12, "interband_onset_eV": null, "reflectance_percent": {"450 nm": 61, "550 nm": 55, "633 nm": 55, "650 nm": 55}, "permittivity_at_633_nm": {"ε1": 0.8, "ε2": 23}, "dip_in_reflectance": {"wavelength_nm": 530, "reflectance_percent": 55}, "interband_ε2": {"0.5 eV": 53, "0.75 eV": 39, "1 eV": 30, "1.25 eV": 29, "1.5 eV": 26, "2 eV": 22, "3 eV": 14, "5 eV": 5.8}, "colour_CIELAB": {"L*": 79, "a*": 2, "b*": -5, "C*": 5}, "sunlight_absorbed_by_an_opaque_piece_percent": 41, "daylight_through_a_10_nm_film_percent": 20, "width_of_hyperbolic_range_eV": 0.0, "absorption_of_a_small_sphere_in_water_um2_per_um3": {"400 to 700 nm": 13, "700 to 1350 nm": 5.3}, "mean_interband_ε2_from_800_to_2500_nm": 34}, "ground_state": {"method": "r²SCAN", "program": "dft", "energy_above_hull_meV_per_atom": 98, "magnetic_order": "none"}, "notes_on_the_results": {"notes": ["The free electrons' plasma energy is 4.08 eV (4.3 across c and 3.6 along c). The plasmon is given for light polarised across c, where the crystal conducts best. That polarisation's ε₁ first rises through zero at 0.97 eV, but with an ε₂ of 34 that is too damped to count as a plasmon. The lowest zero that is sharp, or has little loss, is the plasmon at 11.12 eV.", "For light polarised across c, the ε₂ of the transitions between bands is already over 1 at 0.3 eV, the lowest energy that is looked at, so no onset is given. A clear window, in which it stays under 1 just above the plasmon, is looked for only where the plasmon lies under 5 eV.", "At 633 nm, by axis, ε is −1.2 + 25i across c and 4.8 + 18i along c. Depending on the polarisation, it reflects 58% across c and 48% along c, a contrast of 10 points.", "The absorption of a small sphere of it in water has no strong, clear peak between 0.5 and 5 eV, but rises to 86 μm² per μm³ by 5 eV. The sphere's plasmon needs ε₁ near −3.5 and a small ε₂.", "From 1.40 eV to 2.61 eV, ε₁ is negative for one polarisation and positive for another, and that is the widest of several such stretches. But to count as hyperbolic it has to be larger in size than ε₂ in both, and no such range is 0.05 eV wide. Within that stretch it comes nearest at 2.52 eV, where ε is −3.8 + 23i across c and 3.7 + 22i along c."]}, "run_times": {"this_property": ["r²SCAN single point with independent-particle optics (5 atoms, 800 k-points, 400-point k-mesh for the optics, 92 bands, k·p interpolation between the k-points): 79 s on 4 vCPUs (Intel Xeon)."]}}